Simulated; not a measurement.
{"property": "XPS core-level shifts at a defect", "host": "germanium", "formula": "Ge", "space_group": "Fd-3m", "defect": "As on a site of Ge next to Bi on a site of Ge", "symbol": "As_Ge–Bi_Ge(0)", "charge": 0, "series": ["Core-level shifts of As in germanium", "Core-level shifts of Bi in germanium", "Core-level shifts of the host's atoms around a guest on a site of Ge next to Bi on a site of Ge in germanium"], "method": "Every value is calculated by DFT, and not measured, in the plane-wave PAW program VASP 6.6.1. The cell has 216 sites, on the measured lattice (at 298 K, doi:10.1107/S0021889875010965), with one mean-value k-point, a cutoff of 410 eV, a finer grid for the density than usual and the PAW files As_GW, Bi_d and Ge_GW. The Ge that gets a hole has Ge_d_GW instead, whose d shell is in the valence, both with the hole and without, but not in the relaxation or the table of atoms. The start is the lowest state of this charge in an earlier search of many sites, shapes and spins, in r²SCAN and HSE06. Its relaxation is in the meta-GGA r²SCAN, as a closed shell. That state's bonds, charges and core levels are used to choose at most three atoms, within 5.5 Å of the defect. On that structure, r²SCAN, the screened hybrid HSE06 and the GGA PBEsol give each one's binding energy as the difference of two total energies (ΔSCF), without and with a whole core hole. Its electron leaves the cell, the valence electrons relax, and the atoms and the other core electrons are held. The hole has no spin, and there is no spin–orbit coupling. Such an energy holds a constant of the PAW file, so only its shift is given, from a reference in the same supercell. Our own code aligns each cell with the perfect one by its far atoms' core levels, and takes out the potential of a charged defect's images, as Kumagai and Oba's point charges (Phys. Rev. B 89, 195205) in the crystal's calculated static permittivity. Bader charges are from critic2, with the smooth valence density summed in the whole density's basins, so they can differ from all-electron ones. The warm-ups start from neutral atoms' density, which in a charged cell draws a harmless warning from VASP's mixer (BRMIX).", "definitions": "A positive shift is to a higher binding energy. It's that between two peaks of one sample, with one Fermi level, in the limit of few defects. A defect that moves the Fermi level also moves all the peaks together, which isn't counted. A charged defect's own potential is counted, with no screening by free carriers or by a nearby defect of the other sign. The initial-state part is from the Kohn–Sham core level in the ground state, and the screening part is the rest, which is negative where the electrons screen the hole better than at the reference. The final state is the one that an SCF with a closed shell reached, and there are no satellites, widths or intensities. Few atoms lie beside a dilute defect, so a shift doesn't show that its peak could be seen. A small v is a vacancy.", "lab_check": "This method missed its lab check, whose mark was a mean miss of 25%. On 36 shifts of a host's atom with one or two known bonds changed, r²SCAN's mean miss was 0.63 eV, or 56% of the measured shifts' mean size (59% in HSE06 and 52% in PBEsol). Of the 34 that were measured at 0.3 eV or more, it gave 33 the right sign and 1 almost no shift, but it gave the smaller shift of Si–H in silicon the wrong sign. All are lines of O, C, Si, Ge or As, so no metal's line was checked, and none was measured at a lone defect in a bulk crystal. They are of the same bond at a surface, at an interface or in a film, where its strain, screening and charge differ. Our shift was too large in 13 of the 14 where our defect was charged (mostly O–H), and too small in 15 of the 22 where it was neutral. On 6 shifts between two forms of a guest, mostly in heavily doped or implanted samples, r²SCAN's mean miss was 2.55 eV (89%), with every sign right. Most of that miss is from two shifts in SiO₂ between forms of opposite charge, which it made about 2.5 times too large.", "known_error": "In our tests in r²SCAN, a cell about twice as large moved 35 shifts at 16 charged defects by a mean 0.02 eV (1.5% of their mean size) and at most 0.08, and 12 shifts at 6 neutral ones by a mean 0.04 eV (6%) and at most 0.15, at a deep defect in silicon. A cutoff of 600 eV with harder PAW files for the light elements moved 20 shifts by a mean 0.01 eV (0.7%). Like atoms' core levels in the perfect cells differ by up to 0.04 eV, and mostly by under 0.01, so a shift of under 0.1 eV means little. Searching 61 defects again, with three times the random moves, found a lower state at 7 of their 183 stable charges (4%).", "notes": ["With one k-point, atoms that should be alike beside a deep defect in silicon can differ in their places and shifts, and the most shifted of them is the one given. This host's narrow gap probably gives it the same error.", "This PAW file for As freezes the shallow 3d shell that holds the hole, which can put its shifts off, above all beside O or F. ", "Bi's PAW file holds its 5s and 5p shells frozen. It wasn't tested, but in our tests on gas molecules such files made W's and Pt's 4f shifts 31 and 4% larger than all-electron ΔSCF's in PySCF."], "lines": [{"line": "As 3d", "atom": "As1", "which": "the defect's own As", "neighbours_in_r²SCAN": "3 Ge at 2.44 Å", "Bader_charge_in_r²SCAN_e": -0.41, "against": "the line of As_Ge(+1) in the same crystal", "note": "With the hole in the reference the lowest empty level lies only 0.17 eV in PBEsol above the highest filled one, at this k-point. So some charge may have fallen towards that hole, or another final state may lie close by, and this shift is less sure.", "shift_eV": {"r²SCAN": -1.17, "HSE06": -1.19, "PBEsol": -1.01}, "agreement_between_methods": "The three methods agree on the sign. They span 0.18 eV, or 16% of their mean size.", "parts_in_r²SCAN_eV": {"initial_state": -1.07, "screening": -0.1}, "alignment_and_images_included_in_r²SCAN_eV": -0.11, "reference_sites_in_r²SCAN": [{"neighbours": "4 Ge at 2.49 to 2.50 Å", "Bader_charge_e": -0.42}]}, {"line": "Bi 4f", "atom": "Bi2", "which": "the defect's own Bi", "neighbours_in_r²SCAN": "3 Ge at 2.71 Å and 1 As at 3.30 Å", "Bader_charge_in_r²SCAN_e": 0.18, "against": "the line of Bi_Ge(+1) in the same crystal", "shift_eV": {"r²SCAN": -0.75, "HSE06": -0.74, "PBEsol": -0.67}, "agreement_between_methods": "The three methods agree on the sign. They span 0.08 eV, or 11% of their mean size.", "parts_in_r²SCAN_eV": {"initial_state": -0.74, "screening": -0.01}, "alignment_and_images_included_in_r²SCAN_eV": -0.15, "reference_sites_in_r²SCAN": [{"neighbours": "4 Ge at 2.68 to 2.69 Å", "Bader_charge_e": 0.04}]}, {"line": "Ge 2p", "atom": "Ge3", "which": "the Ge whose bonds the defect changes most, or one of several such, which is on or near a site of its own, 2.4 Å from the nearest part of the defect", "neighbours_in_r²SCAN": "1 As at 2.44 Å and 3 Ge at 2.45 to 2.46 Å", "Bader_charge_in_r²SCAN_e": 0.08, "against": "the line of Ge in the perfect crystal", "shift_eV": {"r²SCAN": 0.05, "HSE06": 0.06, "PBEsol": 0.04}, "agreement_between_methods": "The three methods agree that it's within 0.1 eV of zero. They span 0.02 eV.", "parts_in_r²SCAN_eV": {"initial_state": 0.1, "screening": -0.05}, "alignment_and_images_included_in_r²SCAN_eV": 0.05, "reference_sites_in_r²SCAN": [{"neighbours": "4 Ge at 2.45 Å", "Bader_charge_e": 0.0}]}], "structure_in_r²SCAN": {"shape": "One As lies between the sites, with 3 Ge at 2.44 Å. One Bi lies 0.41 Å from a 4-fold site of Ge, with 3 Ge at 2.71 Å and 1 As at 3.30 Å. A 4-fold site of Ge is empty, 1.26 Å from the As and 2.04 Å from the Bi. Those two atoms are 3.30 Å apart.", "largest_force_eV_per_Å": 0.02, "triplet_above_the_closed_shell_at_this_structure_and_k_point_eV": 0.73, "nearest_and_most_shifted_atoms": {"columns": "atom, x, y and z (Å from the defect's middle), Bader charge (e), and initial-state shift (eV; As 3d, Bi 4f and Ge 2p) from its own site in the perfect crystal, or for one of the defect's own atoms from its reference. The initial-state shifts of Ge are rough here, with the d shell frozen, which has moved them by up to 0.6 eV, or more than their size", "rows": ["As1 0.877 0.877 -0.876 -0.41 -1.07", "Bi2 -1.028 -1.029 1.028 +0.18 -0.74", "Ge3 -1.313 1.640 -1.640 +0.08 +0.10", "Ge4 1.640 1.641 1.313 +0.08 +0.10", "Ge5 1.640 -1.313 -1.640 +0.08 +0.10", "Ge6 0.173 -2.745 2.745 -0.05 -0.06", "Ge7 -2.745 -2.745 -0.173 -0.05 -0.06", "Ge8 -2.744 0.174 2.745 -0.05 -0.06", "Ge9 3.045 3.046 -0.135 +0.03 -0.09", "Ge10 0.135 3.046 -3.045 +0.03 -0.09", "Ge11 3.045 0.136 -3.045 +0.03 -0.09", "Ge12 4.396 1.574 -1.573 +0.01 +0.01", "Ge13 1.573 4.396 -1.573 +0.01 +0.01", "Ge14 1.573 1.574 -4.396 +0.01 +0.01", "Ge15 -2.690 0.122 -2.979 +0.00 +0.07", "Ge16 -2.690 2.980 -0.121 +0.00 +0.07", "Ge17 4.449 4.450 1.270 -0.01 -0.13", "Ge18 4.448 -1.269 -4.449 -0.01 -0.13", "Ge19 -1.269 4.449 -4.449 -0.01 -0.13"]}, "references": {"As_Ge(+1)": "One As lies on a 4-fold site of Ge, with 4 Ge at 2.49 to 2.50 Å.", "Bi_Ge(+1)": "One Bi lies on a 4-fold site of Ge, with 4 Ge at 2.68 to 2.69 Å."}, "primitive_cell_Å": ["0.0000 2.8289 -2.8289", "-2.8285 -2.8288 0.0000", "0.0000 2.8289 2.8289"], "supercell_matrix": [[3, 6, 3], [3, 0, 3], [3, 0, -3]], "nearest_image_Å": 17}, "run_times": ["r²SCAN relaxation in VASP, with core levels and a triplet's single point, 3 runs (216 atoms): 1,334 to 1,741 s each on 16 vCPUs (AMD EPYC, Intel Xeon).", "r²SCAN relaxation of the perfect cell in VASP, with core levels (216 atoms): 403 s on 16 vCPUs (AMD EPYC).", "r²SCAN single point in VASP, and its Bader charges in critic2, 4 runs (216 atoms): 732 to 1,367 s each on 16 vCPUs (AMD EPYC, Intel Xeon).", "r²SCAN single points without a core hole and with each, in VASP, from a semilocal warm-up, 5 runs (216 atoms): 749 to 1,373 s each on 16 vCPUs (AMD EPYC, Intel Xeon).", "HSE06 single point without a core hole, in VASP, from a semilocal warm-up, 6 runs (216 atoms): 1,335 to 2,382 s each on 16 vCPUs (AMD EPYC, Intel Xeon).", "HSE06 single point with a core hole, in VASP, from a semilocal warm-up, 6 runs (216 atoms): 1,995 to 2,662 s each on 16 vCPUs (AMD EPYC, Intel Xeon).", "PBEsol single points without a core hole and with each, in VASP, from a semilocal warm-up, 5 runs (216 atoms): 379 to 746 s each on 16 vCPUs (AMD EPYC, Intel Xeon).", "PBEsol single point without a core hole, in VASP, from a semilocal warm-up (216 atoms): 180 s on 16 vCPUs (AMD EPYC)."]}